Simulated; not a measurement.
{"series": "The ions of Ge(NHMe)X3, in the gas", "what_changes": "the ligand X", "about": "These values are gathered from the members' own records, and the series may have further members that aren't given here. A pair of members is compared in the methods that have both. The methods disagree on it if two put it in opposite orders, each by more than any stated margin, and it's otherwise too close to tell if one is within that margin. Signs are counted likewise. A percentage is null where the mean size is within the margin. Agreement between methods doesn't show that they're right.", "quantities": [{"quantity": "the vertical ionisation energy, in eV", "methods_and_checks": ["Single points in PySCF, in a triple-zeta basis with diffuse functions (quadruple zeta for CCSD(T)), on ωB97X-D3(BJ) structures, with a shared spin–orbit shift and, unless the value is vertical, zero-point energy. A member may never have been made. The check that follows covers only the members that are marked as within it. On 58 measured vertical ionisation energies of main-group molecules (all closed-shell, and mostly halides, hydrides and organics), ωB97M-V is off by a mean of 0.14 eV (1.3%), which passes the limit of 3% that was set beforehand, as do its trends."], "members": [{"member": "GeH3(NHMe) (X = H)", "ωB97M-V": 8.93, "PBE0-D3(BJ)": 8.77, "r²SCAN-D4": 8.67, "B2GP-PLYP-D3(BJ)": 8.92, "CCSD(T)": 8.99}, {"member": "GeMe3(NHMe) (X = Me)", "ωB97M-V": 8.36, "PBE0-D3(BJ)": 8.14, "r²SCAN-D4": 8.01, "B2GP-PLYP-D3(BJ)": 8.35, "CCSD(T)": 8.43}, {"member": "GeCl3(NHMe) (X = Cl)", "ωB97M-V": 9.86, "PBE0-D3(BJ)": 9.69, "r²SCAN-D4": 9.55, "B2GP-PLYP-D3(BJ)": 9.86, "CCSD(T)": 9.94}], "agreement": {"margin": 0.05, "all methods": {"on_each_member's_sign": {"agree": 3, "disagree": 0}, "on_each_pair's_order": {"agree": 3, "disagree": 0}}, "PBE0-D3(BJ) against ωB97M-V": {"on_each_member's_sign": {"agree": 3, "disagree": 0}, "on_each_pair's_order": {"agree": 3, "disagree": 0}, "mean_difference": -0.183, "mean_absolute_difference_as_percent_of_the_mean_size": 2.0, "mean_absolute_difference_in_changes_between_members_as_percent_of_their_mean_size": 4.0}, "r²SCAN-D4 against ωB97M-V": {"on_each_member's_sign": {"agree": 3, "disagree": 0}, "on_each_pair's_order": {"agree": 3, "disagree": 0}, "mean_difference": -0.307, "mean_absolute_difference_as_percent_of_the_mean_size": 3.4, "mean_absolute_difference_in_changes_between_members_as_percent_of_their_mean_size": 6.0}, "B2GP-PLYP-D3(BJ) against ωB97M-V": {"on_each_member's_sign": {"agree": 3, "disagree": 0}, "on_each_pair's_order": {"agree": 3, "disagree": 0}, "mean_difference": -0.00667, "mean_absolute_difference_as_percent_of_the_mean_size": 0.1, "mean_absolute_difference_in_changes_between_members_as_percent_of_their_mean_size": 0.7}, "CCSD(T) against ωB97M-V": {"on_each_member's_sign": {"agree": 3, "disagree": 0}, "on_each_pair's_order": {"agree": 3, "disagree": 0}, "mean_difference": 0.07, "mean_absolute_difference_as_percent_of_the_mean_size": 0.8, "mean_absolute_difference_in_changes_between_members_as_percent_of_their_mean_size": 1.3}}}, {"quantity": "the adiabatic ionisation energy, in eV", "methods_and_checks": ["Single points in PySCF, in a triple-zeta basis with diffuse functions (quadruple zeta for CCSD(T)), on ωB97X-D3(BJ) structures, with a shared spin–orbit shift and, unless the value is vertical, zero-point energy. A member may never have been made. Each ion has the lowest form that any start reached. Other isomers weren't searched for, and may lie lower. The check that follows covers only the members that are marked as within it. On 34 measured adiabatic ionisation energies of main-group molecules (mostly small hydrides, halides and alkyls, and none of Ga, In, Sn or Zn), ωB97M-V is off by a mean of 0.16 eV (1.6%), which passes the limit of 3% that was set beforehand, as do its trends."], "members": [{"member": "GeH3(NHMe) (X = H)", "ωB97M-V": 8.24, "PBE0-D3(BJ)": 8.11, "r²SCAN-D4": 8.03, "B2GP-PLYP-D3(BJ)": 8.23, "CCSD(T)": 8.34}, {"member": "GeMe3(NHMe) (X = Me)", "ωB97M-V": 7.69, "PBE0-D3(BJ)": 7.52, "r²SCAN-D4": 7.43, "B2GP-PLYP-D3(BJ)": 7.68, "CCSD(T)": 7.8}, {"member": "GeCl3(NHMe) (X = Cl)", "ωB97M-V": 9.05, "PBE0-D3(BJ)": 8.9, "r²SCAN-D4": 8.81, "B2GP-PLYP-D3(BJ)": 9.05, "CCSD(T)": 9.15}], "agreement": {"margin": 0.05, "all methods": {"on_each_member's_sign": {"agree": 3, "disagree": 0}, "on_each_pair's_order": {"agree": 3, "disagree": 0}}, "PBE0-D3(BJ) against ωB97M-V": {"on_each_member's_sign": {"agree": 3, "disagree": 0}, "on_each_pair's_order": {"agree": 3, "disagree": 0}, "mean_difference": -0.15, "mean_absolute_difference_as_percent_of_the_mean_size": 1.8, "mean_absolute_difference_in_changes_between_members_as_percent_of_their_mean_size": 2.9}, "r²SCAN-D4 against ωB97M-V": {"on_each_member's_sign": {"agree": 3, "disagree": 0}, "on_each_pair's_order": {"agree": 3, "disagree": 0}, "mean_difference": -0.237, "mean_absolute_difference_as_percent_of_the_mean_size": 2.8, "mean_absolute_difference_in_changes_between_members_as_percent_of_their_mean_size": 3.7}, "B2GP-PLYP-D3(BJ) against ωB97M-V": {"on_each_member's_sign": {"agree": 3, "disagree": 0}, "on_each_pair's_order": {"agree": 3, "disagree": 0}, "mean_difference": -0.00667, "mean_absolute_difference_as_percent_of_the_mean_size": 0.1, "mean_absolute_difference_in_changes_between_members_as_percent_of_their_mean_size": 0.7}, "CCSD(T) against ωB97M-V": {"on_each_member's_sign": {"agree": 3, "disagree": 0}, "on_each_pair's_order": {"agree": 3, "disagree": 0}, "mean_difference": 0.103, "mean_absolute_difference_as_percent_of_the_mean_size": 1.2, "mean_absolute_difference_in_changes_between_members_as_percent_of_their_mean_size": 0.7}}}, {"quantity": "the peak of the total cross section for ionisation by electrons, in Å²", "methods_and_checks": ["The binary-encounter-Bethe (BEB) model, on PySCF's Hartree–Fock orbitals with its threshold moved to DFT's ionisation energy, or on G₀W₀'s levels from ωB97X-D3(BJ). Both have core potentials beyond Ne. On 13 measured peak cross sections of main-group molecules (etchants, CO2 and halides of Si, Ga, Ge and Sn), BEB on Hartree–Fock's levels is off by a mean of 1.54 Å² (20.6%), and it misses the limits that were set beforehand (20% in values, 50% in their differences, and 85% of those with the right sign). On those 13, BEB on G₀W₀'s levels is off by 22.7%, and misses the limits too. On 7 more (alcohols, oxides of nitrogen and C2H2), which are too few to judge, the two are off by 12.5% and 20.6%, or 16.1% and 19.5% with a rough value for SiMe4."], "members": [{"member": "GeH3(NHMe) (X = H)", "BEB on Hartree–Fock's levels": 9.72, "BEB on G₀W₀'s levels": 10.4}, {"member": "GeMe3(NHMe) (X = Me)", "BEB on Hartree–Fock's levels": 17.5, "BEB on G₀W₀'s levels": 19.3}, {"member": "GeCl3(NHMe) (X = Cl)", "BEB on Hartree–Fock's levels": 16.4, "BEB on G₀W₀'s levels": 18.4}], "agreement": {"BEB on G₀W₀'s levels against BEB on Hartree–Fock's levels": {"on_each_member's_sign": {"agree": 3, "disagree": 0}, "on_each_pair's_order": {"agree": 3, "disagree": 0}, "mean_difference": 1.49, "mean_absolute_difference_as_percent_of_the_mean_size": 10.3, "mean_absolute_difference_in_changes_between_members_as_percent_of_their_mean_size": 17.0}}}, {"quantity": "the mean static electronic polarisability, in Å³", "methods_and_checks": ["ωB97M-V without its VV10 term, in PySCF, with all electrons in x2c-TZVPPall and diffuse functions. The polarisability is the electronic part alone, from the dipole in small static fields. The check that follows covers only the members that are marked as within it. On 16 measured polarisabilities (of hydrides, halides, three metallocenes and OsO4), ωB97M-V is off by a mean of 0.31 Å³ (3.6%), which passes the limit of 6% that was set beforehand, as do its trends."], "members": [{"member": "GeH3(NHMe) (X = H)", "ωB97M-V": 8.18}, {"member": "GeMe3(NHMe) (X = Me)", "ωB97M-V": 13.5}, {"member": "GeCl3(NHMe) (X = Cl)", "ωB97M-V": 13.6}]}]}